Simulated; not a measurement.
{"formula": "PdTeSe", "space_group": "P2_1/m", "property": "plasma frequency and Fermi velocity", "method": {"name": "r²SCAN", "program": "The DFT code and BoltzTraP2 26.3.1", "known_error": "In our tests on 28 metals, its plasma frequencies missed the measured ones by 13% in the median and were mostly too high, most of all in the magnets Fe and FeSn, at 1.7 and 2.6 times the measured."}, "notes": ["BoltzTraP2 interpolated the bands from 9197 irreducible k-points. The sums over the Fermi surface are at 300 K, without spin–orbit coupling. The plasma frequency is Drude's, unscreened. All electrons are taken to have one mean free path λ, which isn't calculated. Correlations that make electrons heavier are left out."], "caution": "The crystal's structure or ground state is in some doubt; see the notes after the results.", "values": {"plasma_frequency_eV": 4.39, "rms_fermi_velocity_1e5_m_per_s": 6.51, "resistivity_times_mean_free_path_1e-16_ohm_m2": 17.6, "lowest_plasma_frequency_eV": 3.67, "highest_plasma_frequency_eV": 5.43, "resistivity_times_mean_free_path_along_best_axis_1e-16_ohm_m2": 12.8, "resistivity_times_mean_free_path_along_worst_axis_1e-16_ohm_m2": 22.0}, "structure": {"cell": {"a": 5.112, "b": 3.911, "c": 6.841, "beta": 93.89}, "sites": [["Pd", "2e", 0.0032, 0.25, 0.2407], ["Te", "2e", 0.2666, 0.25, 0.6045], ["Se", "2e", 0.7427, 0.25, 0.8988]], "relaxed_in": "r²SCAN", "starting_structure": "a calculated one from the Alexandria database"}, "ground_state": {"method": "r²SCAN", "program": "dft", "energy_above_hull_meV_per_atom": 15, "magnetic_order": "none"}, "notes_on_the_results": {"notes": ["The plasma frequency is 5.43 eV at 3° from [101], 3.84 along b and 3.67 at 19° from [10−1], with a root mean square of 4.39. On their own k-mesh, these sums have 0.40 states per eV and atom at the Fermi level.", "The resistivity times λ is 12.8 × 10⁻¹⁶ Ω m² at 2° from [101], 21.1 along b and 22.0 at 19° from [10−1], with a harmonic mean of 17.6.", "The remaining notes are on the crystal's structure and ground state.", "Another structure of this formula, one from the Materials Project in space group P3m1, lies 8 meV per atom below the crystal."]}, "run_times": {"this_property": ["r²SCAN single point with band energies (6 atoms, 320 k-points, bands at 162 k-points): 19 s on 4 vCPUs (AMD EPYC).", "r²SCAN single point with band energies, 14 runs (6 atoms, 320 k-points): from 9 s (bands at 320 k-points) to 24 s (bands at 1,533 k-points) on 16 vCPUs (AMD EPYC), summing to 4.0 min.", "BoltzTraP2, band interpolation and Boltzmann transport, 3 runs (6 atoms, 6 bands): from 8 s (416 irreducible k-points) to 12 s (1,114 irreducible k-points) on 4 vCPUs (AMD EPYC), summing to 29 s.", "BoltzTraP2, band interpolation and Boltzmann transport, 2 runs (6 atoms, 6 bands): 44 s (3,204 irreducible k-points) and 4.3 min (9,197 irreducible k-points) on 32 vCPUs (AMD EPYC).", "Together these used 3.8 vCPU-hours."]}}